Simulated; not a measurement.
{"material": "amorphous Sc₂Sn₂O₇ on 4H-SiC", "family": "amorphous insulators on GaN and silicon carbide", "design": {"channel": "4H-SiC", "host": "Sc", "guest": "Sn", "share": 0.5, "nitrogen": 0}, "what": "one periodic stack of amorphous Sc₂Sn₂O₇ and 4H-SiC(0001), with two interfaces", "formula": "Sc18Sn18C120H24O75Si120", "method": "Quenched from the melt with the learned potential PET-MAD, and partly relaxed in r²SCAN with the channel's inner planes held. The barriers use this stack's line-up, HSE06 edges for the channel, and dielectric-dependent PBE0 edges for the vibrating glass. The channel is two mirrored halves, whose backs are capped with hydrogen and face each other across a gap.", "check_against_measurements": {"summary": "Barriers for holes were compared with 18 photoemission values from three groups, mostly of simple oxides on GaN. A change of insulator within one group's values was 0.63 eV off, against 1.03 eV for predicting no change, but among the metal oxides alone it was hardly better than predicting no change. Barriers for electrons failed the same check (1.6 eV off, no better than no change), and oxynitrides, the interface's own dipole and the other properties are unchecked.", "properties": {"barrier for holes": {"bar": "missed, with an error in a change of 0.63 eV, where 0.5 was allowed and predicting no change gives 1.03", "least_change_taken_as_resolved": "0.65 eV"}}, "failed": {"barrier for electrons": "an error in a change of 1.63 eV, against a bar of 0.50 and 1.60 for predicting no change"}}, "known_limit": "Against 12 measured cases on GaN and SiC, ten of this method's conduction edges were within about 0.8 eV, as often high as low. MgO's was about 3 eV too low, and that of an oxide of Al and Ti 1.5 eV too high. So a change in the barrier for electrons between insulators was no better than predicting none.", "caveats": ["By our own rule, a cell is partly crystallised if its cations' strongest Bragg peak is over half a perfect crystal's. Glassy ones have 0.15 to 0.4 of it, and some lie between.", "The hybrid's gaps of these glasses can miss those of real films by about 2 eV either way. Silica's is 9.9 eV against a measured 8.9 (Afanas'ev and Stesmans, 2000), and MgO's barriers on GaN are 2.3 eV for holes and 0.1 for electrons, against a measured 1.2 and 2.8 (Supardan and colleagues, 2019)."], "quench_ps": 13.8, "partly_crystallised": false, "strongest_bragg_peak_of_the_cations": 0.351, "barriers_ev": {"electrons": -1.168, "holes": 2.25}, "r2scan_gap_at_one_k_point_ev": 1.723, "largest_force_left_ev_angstrom": 0.09, "structure_from_learned_potential": {"lattice_angstrom": [[9.228, 5.328, 0.0], [-9.228, 5.328, 0.0], [0.0, 0.0, 46.159]], "sites_fractional": [["Si", 0.0016, 0.5022, 0.5955], ["Si", 0.1707, 0.8346, 0.5939], ["Si", 0.0038, 0.0033, 0.5944], ["Si", 0.1685, 0.3342, 0.5946], ["Si", 0.3348, 0.6682, 0.5939], ["Si", 0.3364, 0.1681, 0.5931], ["Si", 0.5035, 0.5022, 0.5948], ["Si", 0.6674, 0.8337, 0.5937], ["Si", 0.5051, 0.0043, 0.5918], ["Si", 0.6687, 0.3356, 0.5922], ["Si", 0.8363, 0.6705, 0.5954], ["Si", 0.8378, 0.1683, 0.5933], ["C", 0.1678, 0.6668, 0.5804], ["C", 0.336, 0.0014, 0.5795], ["C", 0.1689, 0.1689, 0.5805], ["C", 0.335, 0.5012, 0.5809], ["C", 0.5014, 0.8342, 0.5801], ["C", 0.5012, 0.335, 0.5796], ["C", 0.6697, 0.6686, 0.5804], ["C", 0.8356, 0.9998, 0.5803], ["C", 0.6713, 0.1695, 0.5789], ["C", 0.8369, 0.5041, 0.5808], ["C", 0.0033, 0.8359, 0.5809], ["C", 0.0037, 0.3368, 0.5806], ["Si", 0.1665, 0.6663, 0.5395], ["Si", 0.3335, 0.0001, 0.5389], ["Si", 0.1668, 0.1671, 0.5394], ["Si", 0.3334, 0.4999, 0.5397], ["Si", 0.5, 0.833, 0.5391], ["Si", 0.4999, 0.3337, 0.5391], ["Si", 0.6674, 0.6669, 0.5396], ["Si", 0.8337, 0.9996, 0.5394], ["Si", 0.6675, 0.1672, 0.5387], ["Si", 0.8344, 0.5012, 0.5396], ["Si", 0.0002, 0.8337, 0.5397], ["Si", 0.0008, 0.3344, 0.5396], ["C", 0.1667, 0.5, 0.5256], ["C", 0.3333, 0.8333, 0.5256], ["C", 0.1667, 1.0, 0.5256], ["C", 0.3333, 0.3333, 0.5256], ["C", 0.5, 0.6667, 0.5256], ["C", 0.5, 0.1667, 0.5256], ["C", 0.6667, 0.5, 0.5256], ["C", 0.8333, 0.8333, 0.5256], ["C", 0.6667, 1.0, 0.5256], ["C", 0.8333, 0.3333, 0.5256], ["C", 0.0, 0.6667, 0.5256], ["C", 0.0, 0.1667, 0.5256], ["Si", 0.1667, 0.5, 0.4846], ["Si", 0.3333, 0.8333, 0.4846], ["Si", 0.1667, 1.0, 0.4846], ["Si", 0.3333, 0.3333, 0.4846], ["Si", 0.5, 0.6667, 0.4846], ["Si", 0.5, 0.1667, 0.4846], ["Si", 0.6667, 0.5, 0.4846], ["Si", 0.8333, 0.8333, 0.4846], ["Si", 0.6667, 1.0, 0.4846], ["Si", 0.8333, 0.3333, 0.4846], ["Si", 0.0, 0.6667, 0.4846], ["Si", 0.0, 0.1667, 0.4846], ["C", 0.1667, 0.6667, 0.4709], ["C", 0.3333, 0.0, 0.4709], ["C", 0.1667, 0.1667, 0.4709], ["C", 0.3333, 0.5, 0.4709], ["C", 0.5, 0.8333, 0.4709], ["C", 0.5, 0.3333, 0.4709], ["C", 0.6667, 0.6667, 0.4709], ["C", 0.8333, 0.0, 0.4709], ["C", 0.6667, 0.1667, 0.4709], ["C", 0.8333, 0.5, 0.4709], ["C", 0.0, 0.8333, 0.4709], ["C", 0.0, 0.3333, 0.4709], ["Si", 0.1667, 0.6667, 0.43], ["Si", 0.3333, 0.0, 0.43], ["Si", 0.1667, 0.1667, 0.43], ["Si", 0.3333, 0.5, 0.43], ["Si", 0.5, 0.8333, 0.43], ["Si", 0.5, 0.3333, 0.43], ["Si", 0.6667, 0.6667, 0.43], ["Si", 0.8333, 0.0, 0.43], ["Si", 0.6667, 0.1667, 0.43], ["Si", 0.8333, 0.5, 0.43], ["Si", 0.0, 0.8333, 0.43], ["Si", 0.0, 0.3333, 0.43], ["C", 1.0, 0.5, 0.4165], ["C", 0.1667, 0.8333, 0.4165], ["C", 0.0, 0.0, 0.4165], ["C", 0.1667, 0.3333, 0.4165], ["C", 0.3333, 0.6667, 0.4165], ["C", 0.3333, 0.1667, 0.4165], ["C", 0.5, 0.5, 0.4165], ["C", 0.6667, 0.8333, 0.4165], ["C", 0.5, 1.0, 0.4165], ["C", 0.6667, 0.3333, 0.4165], ["C", 0.8333, 0.6667, 0.4165], ["C", 0.8333, 0.1667, 0.4165], ["Si", 1.0, 0.5, 0.3755], ["Si", 0.1667, 0.8333, 0.3755], ["Si", 0.0, 0.0, 0.3755], ["Si", 0.1667, 0.3333, 0.3755], ["Si", 0.3333, 0.6667, 0.3755], ["Si", 0.3333, 0.1667, 0.3755], ["Si", 0.5, 0.5, 0.3755], ["Si", 0.6667, 0.8333, 0.3755], ["Si", 0.5, 1.0, 0.3755], ["Si", 0.6667, 0.3333, 0.3755], ["Si", 0.8333, 0.6667, 0.3755], ["Si", 0.8333, 0.1667, 0.3755], ["C", 0.1667, 0.6667, 0.3618], ["C", 0.3333, 0.0, 0.3618], ["C", 0.1667, 0.1667, 0.3618], ["C", 0.3333, 0.5, 0.3618], ["C", 0.5, 0.8333, 0.3618], ["C", 0.5, 0.3333, 0.3618], ["C", 0.6667, 0.6667, 0.3618], ["C", 0.8333, 0.0, 0.3618], ["C", 0.6667, 0.1667, 0.3618], ["C", 0.8333, 0.5, 0.3618], ["C", 0.0, 0.8333, 0.3618], ["C", 0.0, 0.3333, 0.3618], ["H", 0.1667, 0.6667, 0.3387], ["H", 0.3333, 0.0, 0.3387], ["H", 0.1667, 0.1667, 0.3387], ["H", 0.3333, 0.5, 0.3387], ["H", 0.5, 0.8333, 0.3387], ["H", 0.5, 0.3333, 0.3387], ["H", 0.6667, 0.6667, 0.3387], ["H", 0.8333, 0.0, 0.3387], ["H", 0.6667, 0.1667, 0.3387], ["H", 0.8333, 0.5, 0.3387], ["H", 0.0, 0.8333, 0.3387], ["H", 0.0, 0.3333, 0.3387], ["Si", 0.9975, 0.5003, 0.9985], ["Si", 0.1659, 0.8343, 0.9997], ["Si", 0.9971, 0.999, 0.0001], ["Si", 0.1626, 0.3329, 0.9993], ["Si", 0.3312, 0.6736, 0.9972], ["Si", 0.3289, 0.1667, 0.001], ["Si", 0.4967, 0.5018, 0.0008], ["Si", 0.6644, 0.8344, 0.9999], ["Si", 0.501, 0.0042, 0.9999], ["Si", 0.6641, 0.3362, 0.0008], ["Si", 0.8323, 0.6651, 0.9998], ["Si", 0.8311, 0.1677, 0.0007], ["C", 0.1645, 0.6665, 0.013], ["C", 0.3333, 0.0016, 0.0137], ["C", 0.1633, 0.1669, 0.014], ["C", 0.3301, 0.5036, 0.012], ["C", 0.4986, 0.8358, 0.0131], ["C", 0.4967, 0.3347, 0.0141], ["C", 0.6657, 0.6678, 0.0134], ["C", 0.8305, 0.0002, 0.0138], ["C", 0.6656, 0.1694, 0.0136], ["C", 0.8319, 0.5003, 0.0139], ["C", 0.9979, 0.8326, 0.0132], ["C", 0.9978, 0.3341, 0.0134], ["Si", 0.1665, 0.6664, 0.0539], ["Si", 0.3334, 1.0, 0.0544], ["Si", 0.1659, 0.1667, 0.0545], ["Si", 0.3324, 0.501, 0.0538], ["Si", 0.4993, 0.8335, 0.0541], ["Si", 0.4995, 0.3337, 0.0548], ["Si", 0.6667, 0.6669, 0.0544], ["Si", 0.8328, 0.0, 0.0545], ["Si", 0.6665, 0.1669, 0.0546], ["Si", 0.8335, 0.5003, 0.0545], ["Si", 0.9997, 0.833, 0.0542], ["Si", 0.9998, 0.3337, 0.0542], ["C", 0.1667, 0.5, 0.0681], ["C", 0.3333, 0.8333, 0.0681], ["C", 0.1667, 1.0, 0.0681], ["C", 0.3333, 0.3333, 0.0681], ["C", 0.5, 0.6667, 0.0681], ["C", 0.5, 0.1667, 0.0681], ["C", 0.6667, 0.5, 0.0681], ["C", 0.8333, 0.8333, 0.0681], ["C", 0.6667, 1.0, 0.0681], ["C", 0.8333, 0.3333, 0.0681], ["C", 0.0, 0.6667, 0.0681], ["C", 0.0, 0.1667, 0.0681], ["Si", 0.1667, 0.5, 0.1091], ["Si", 0.3333, 0.8333, 0.1091], ["Si", 0.1667, 1.0, 0.1091], ["Si", 0.3333, 0.3333, 0.1091], ["Si", 0.5, 0.6667, 0.1091], ["Si", 0.5, 0.1667, 0.1091], ["Si", 0.6667, 0.5, 0.1091], ["Si", 0.8333, 0.8333, 0.1091], ["Si", 0.6667, 1.0, 0.1091], ["Si", 0.8333, 0.3333, 0.1091], ["Si", 0.0, 0.6667, 0.1091], ["Si", 0.0, 0.1667, 0.1091], ["C", 0.1667, 0.6667, 0.1228], ["C", 0.3333, 0.0, 0.1228], ["C", 0.1667, 0.1667, 0.1228], ["C", 0.3333, 0.5, 0.1228], ["C", 0.5, 0.8333, 0.1228], ["C", 0.5, 0.3333, 0.1228], ["C", 0.6667, 0.6667, 0.1228], ["C", 0.8333, 0.0, 0.1228], ["C", 0.6667, 0.1667, 0.1228], ["C", 0.8333, 0.5, 0.1228], ["C", 0.0, 0.8333, 0.1228], ["C", 0.0, 0.3333, 0.1228], ["Si", 0.1667, 0.6667, 0.1637], ["Si", 0.3333, 0.0, 0.1637], ["Si", 0.1667, 0.1667, 0.1637], ["Si", 0.3333, 0.5, 0.1637], ["Si", 0.5, 0.8333, 0.1637], ["Si", 0.5, 0.3333, 0.1637], ["Si", 0.6667, 0.6667, 0.1637], ["Si", 0.8333, 0.0, 0.1637], ["Si", 0.6667, 0.1667, 0.1637], ["Si", 0.8333, 0.5, 0.1637], ["Si", 0.0, 0.8333, 0.1637], ["Si", 0.0, 0.3333, 0.1637], ["C", 1.0, 0.5, 0.1772], ["C", 0.1667, 0.8333, 0.1772], ["C", 0.0, 0.0, 0.1772], ["C", 0.1667, 0.3333, 0.1772], ["C", 0.3333, 0.6667, 0.1772], ["C", 0.3333, 0.1667, 0.1772], ["C", 0.5, 0.5, 0.1772], ["C", 0.6667, 0.8333, 0.1772], ["C", 0.5, 1.0, 0.1772], ["C", 0.6667, 0.3333, 0.1772], ["C", 0.8333, 0.6667, 0.1772], ["C", 0.8333, 0.1667, 0.1772], ["Si", 1.0, 0.5, 0.2182], ["Si", 0.1667, 0.8333, 0.2182], ["Si", 0.0, 0.0, 0.2182], ["Si", 0.1667, 0.3333, 0.2182], ["Si", 0.3333, 0.6667, 0.2182], ["Si", 0.3333, 0.1667, 0.2182], ["Si", 0.5, 0.5, 0.2182], ["Si", 0.6667, 0.8333, 0.2182], ["Si", 0.5, 1.0, 0.2182], ["Si", 0.6667, 0.3333, 0.2182], ["Si", 0.8333, 0.6667, 0.2182], ["Si", 0.8333, 0.1667, 0.2182], ["C", 0.1667, 0.6667, 0.2319], ["C", 0.3333, 0.0, 0.2319], ["C", 0.1667, 0.1667, 0.2319], ["C", 0.3333, 0.5, 0.2319], ["C", 0.5, 0.8333, 0.2319], ["C", 0.5, 0.3333, 0.2319], ["C", 0.6667, 0.6667, 0.2319], ["C", 0.8333, 0.0, 0.2319], ["C", 0.6667, 0.1667, 0.2319], ["C", 0.8333, 0.5, 0.2319], ["C", 0.0, 0.8333, 0.2319], ["C", 0.0, 0.3333, 0.2319], ["H", 0.1667, 0.6667, 0.255], ["H", 0.3333, 0.0, 0.255], ["H", 0.1667, 0.1667, 0.255], ["H", 0.3333, 0.5, 0.255], ["H", 0.5, 0.8333, 0.255], ["H", 0.5, 0.3333, 0.255], ["H", 0.6667, 0.6667, 0.255], ["H", 0.8333, 0.0, 0.255], ["H", 0.6667, 0.1667, 0.255], ["H", 0.8333, 0.5, 0.255], ["H", 0.0, 0.8333, 0.255], ["H", 0.0, 0.3333, 0.255], ["O", 0.9807, 0.4581, 0.8209], ["Sc", 0.8393, 0.4827, 0.9352], ["O", 0.1496, 0.1821, 0.9101], ["O", 0.4655, 0.444, 0.7439], ["Sn", 0.6023, 0.3905, 0.7617], ["Sn", 0.0691, 0.9335, 0.7132], ["O", 0.1929, 0.0145, 0.6769], ["O", 0.1734, 0.8423, 0.965], ["Sn", 0.0248, 0.3876, 0.7224], ["O", 0.503, 0.9561, 0.9089], ["O", 0.2995, 0.8765, 0.8418], ["O", 0.3446, 0.3068, 0.6781], ["Sn", 0.3365, 0.9907, 0.653], ["O", 0.1637, 0.3301, 0.6308], ["Sc", 0.4473, 0.2165, 0.8192], ["O", 0.8787, 0.9105, 0.7418], ["O", 0.7619, 0.7826, 0.906], ["Sc", 0.3242, 0.4493, 0.7772], ["Sc", 0.8224, 0.6911, 0.8771], ["O", 0.117, 0.3273, 0.6879], ["O", 0.6134, 0.263, 0.7926], ["O", 0.9399, 0.4244, 0.7575], ["O", 0.3267, 0.9727, 0.7256], ["Sc", 0.695, 0.1855, 0.6509], ["O", 0.9368, 0.7633, 0.6874], ["O", 0.3577, 0.5865, 0.6818], ["Sn", 0.2818, 0.9147, 0.7658], ["O", 0.23, 0.8795, 0.9051], ["O", 0.3341, 0.6672, 0.6298], ["O", 0.3728, 0.5983, 0.8086], ["O", 0.7353, 0.2866, 0.9142], ["Sn", 0.4986, 0.7632, 0.6607], ["O", 0.709, 0.4603, 0.6793], ["Sc", 0.9768, 0.2789, 0.8175], ["O", 0.3259, 0.1709, 0.9656], ["O", 0.6755, 0.8198, 0.6847], ["Sn", 0.3973, 0.7967, 0.817], ["O", 0.2759, 0.048, 0.7957], ["O", 0.7169, 0.7519, 0.8009], ["O", 0.51, 0.5012, 0.6295], ["Sn", 0.674, 0.6779, 0.941], ["O", 0.1823, 0.8357, 0.6291], ["Sc", 0.1355, 0.9188, 0.8271], ["O", 0.8067, 0.1059, 0.7986], ["Sn", 0.0622, 0.0829, 0.8744], ["O", 0.4749, 0.956, 0.7868], ["Sn", 0.4794, 0.3154, 0.9415], ["O", 0.1709, 0.1265, 0.7354], ["Sc", 0.8448, 0.8445, 0.6584], ["O", 0.5087, 0.0125, 0.9637], ["O", 0.8301, 0.1634, 0.9647], ["O", 0.3355, 0.1622, 0.6288], ["Sn", 0.9964, 0.574, 0.7871], ["O", 0.2184, 0.7206, 0.7852], ["O", 0.9836, 0.4956, 0.9637], ["Sc", 0.5315, 0.3646, 0.6569], ["O", 0.8373, 0.1677, 0.6281], ["O", 0.9498, 0.8858, 0.8551], ["Sn", 0.0277, 0.1164, 0.7636], ["O", 0.8455, 0.6836, 0.6309], ["O", 0.4738, 0.411, 0.8014], ["O", 0.5009, 0.5022, 0.9646], ["O", 0.0071, 0.5084, 0.6312], ["O", 0.9903, 0.9964, 0.9651], ["Sc", 0.7959, 0.9461, 0.8248], ["Sc", 0.5612, 0.607, 0.8255], ["O", 0.1541, 0.3259, 0.9641], ["O", 0.3373, 0.6955, 0.9619], ["O", 0.9823, 0.9792, 0.7973], ["O", 0.6294, 0.4884, 0.9194], ["O", 0.5457, 0.2009, 0.8535], ["O", 0.6634, 0.8305, 0.6295], ["O", 0.7305, 0.1317, 0.6893], ["Sc", 0.7801, 0.9963, 0.7118], ["O", 0.962, 0.0268, 0.6859], ["Sc", 0.6679, 0.1231, 0.7707], ["O", 0.5126, 0.0135, 0.6275], ["Sc", 0.3357, 0.4285, 0.7086], ["O", 0.221, 0.4584, 0.7407], ["O", 0.8221, 0.6509, 0.9638], ["Sc", 0.9004, 0.5815, 0.6666], ["O", 0.006, 0.011, 0.6303], ["Sn", 0.6842, 0.093, 0.9295], ["O", 0.9829, 0.7326, 0.8072], ["O", 0.8664, 0.5504, 0.8938], ["Sc", 0.1609, 0.4943, 0.6586], ["Sc", 0.3796, 0.0274, 0.88], ["O", 0.6668, 0.332, 0.6273], ["O", 0.5039, 0.1628, 0.6735], ["Sn", 0.1433, 0.172, 0.6617], ["Sn", 0.5304, 0.067, 0.7094], ["O", 0.5818, 0.8266, 0.8368], ["O", 0.4527, 0.2159, 0.9045], ["O", 0.6129, 0.2362, 0.7379], ["O", 0.6604, 0.8281, 0.9642], ["O", 0.1322, 0.2868, 0.7908], ["O", 0.2388, 0.0969, 0.8542], ["O", 0.0664, 0.8202, 0.7507], ["O", 0.4231, 0.8882, 0.6782], ["O", 0.9509, 0.1405, 0.849], ["Sn", 0.0093, 0.1579, 0.9412], ["Sn", 0.3266, 0.8526, 0.9386], ["O", 0.0272, 0.5145, 0.6899], ["O", 0.6566, 0.3389, 0.9652], ["O", 0.8538, 0.0882, 0.9119], ["O", 0.9151, 0.181, 0.7383], ["Sn", 0.8785, 0.781, 0.7749], ["Sc", 0.6464, 0.3634, 0.8821], ["O", 0.6447, 0.538, 0.8564], ["O", 0.6136, 0.9792, 0.7369], ["O", 0.796, 0.5675, 0.7669]]}, "structure_after_r2scan": {"lattice_angstrom": [[9.228, 5.328, 0.0], [-9.228, 5.328, 0.0], [0.0, 0.0, 46.159]], "sites_fractional": [["Si", 0.0015, 0.5006, 0.5951], ["Si", 0.1701, 0.8329, 0.5937], ["Si", 0.0034, 0.0015, 0.5941], ["Si", 0.1682, 0.3323, 0.5943], ["Si", 0.3342, 0.6664, 0.5935], ["Si", 0.336, 0.1665, 0.5929], ["Si", 0.5034, 0.501, 0.5948], ["Si", 0.667, 0.8322, 0.5934], ["Si", 0.5047, 0.0025, 0.5915], ["Si", 0.6687, 0.3337, 0.5923], ["Si", 0.836, 0.6686, 0.595], ["Si", 0.8377, 0.1669, 0.5931], ["C", 0.1675, 0.6657, 0.5804], ["C", 0.3356, 0.0001, 0.5796], ["C", 0.1688, 0.1672, 0.5805], ["C", 0.3349, 0.4996, 0.5809], ["C", 0.5011, 0.8328, 0.58], ["C", 0.5013, 0.3337, 0.5799], ["C", 0.6693, 0.6672, 0.5805], ["C", 0.8354, 0.9986, 0.5803], ["C", 0.6711, 0.168, 0.579], ["C", 0.8363, 0.5022, 0.5808], ["C", 0.0029, 0.8344, 0.5809], ["C", 0.0035, 0.3352, 0.5806], ["Si", 0.1664, 0.666, 0.5394], ["Si", 0.3334, 0.9999, 0.5389], ["Si", 0.1668, 0.1668, 0.5393], ["Si", 0.3333, 0.4996, 0.5396], ["Si", 0.5, 0.8328, 0.539], ["Si", 0.5, 0.3335, 0.5391], ["Si", 0.6673, 0.6666, 0.5395], ["Si", 0.8337, 0.9993, 0.5393], ["Si", 0.6675, 0.167, 0.5387], ["Si", 0.8342, 0.5008, 0.5395], ["Si", 0.0002, 0.8334, 0.5396], ["Si", 0.0008, 0.3341, 0.5395], ["C", 0.1667, 0.5, 0.5256], ["C", 0.3333, 0.8333, 0.5256], ["C", 0.1667, 1.0, 0.5256], ["C", 0.3333, 0.3333, 0.5256], ["C", 0.5, 0.6667, 0.5256], ["C", 0.5, 0.1667, 0.5256], ["C", 0.6667, 0.5, 0.5256], ["C", 0.8333, 0.8333, 0.5256], ["C", 0.6667, 1.0, 0.5256], ["C", 0.8333, 0.3333, 0.5256], ["C", 0.0, 0.6667, 0.5256], ["C", 0.0, 0.1667, 0.5256], ["Si", 0.1667, 0.5, 0.4846], ["Si", 0.3333, 0.8333, 0.4846], ["Si", 0.1667, 1.0, 0.4846], ["Si", 0.3333, 0.3333, 0.4846], ["Si", 0.5, 0.6667, 0.4846], ["Si", 0.5, 0.1667, 0.4846], ["Si", 0.6667, 0.5, 0.4846], ["Si", 0.8333, 0.8333, 0.4846], ["Si", 0.6667, 1.0, 0.4846], ["Si", 0.8333, 0.3333, 0.4846], ["Si", 0.0, 0.6667, 0.4846], ["Si", 0.0, 0.1667, 0.4846], ["C", 0.1667, 0.6667, 0.4709], ["C", 0.3333, 0.0, 0.4709], ["C", 0.1667, 0.1667, 0.4709], ["C", 0.3333, 0.5, 0.4709], ["C", 0.5, 0.8333, 0.4709], ["C", 0.5, 0.3333, 0.4709], ["C", 0.6667, 0.6667, 0.4709], ["C", 0.8333, 0.0, 0.4709], ["C", 0.6667, 0.1667, 0.4709], ["C", 0.8333, 0.5, 0.4709], ["C", 0.0, 0.8333, 0.4709], ["C", 0.0, 0.3333, 0.4709], ["Si", 0.1667, 0.6667, 0.43], ["Si", 0.3333, 0.0, 0.43], ["Si", 0.1667, 0.1667, 0.43], ["Si", 0.3333, 0.5, 0.43], ["Si", 0.5, 0.8333, 0.43], ["Si", 0.5, 0.3333, 0.43], ["Si", 0.6667, 0.6667, 0.43], ["Si", 0.8333, 0.0, 0.43], ["Si", 0.6667, 0.1667, 0.43], ["Si", 0.8333, 0.5, 0.43], ["Si", 0.0, 0.8333, 0.43], ["Si", 0.0, 0.3333, 0.43], ["C", 1.0, 0.5, 0.4165], ["C", 0.1667, 0.8333, 0.4165], ["C", 0.0, 0.0, 0.4165], ["C", 0.1667, 0.3333, 0.4165], ["C", 0.3333, 0.6667, 0.4165], ["C", 0.3333, 0.1667, 0.4165], ["C", 0.5, 0.5, 0.4165], ["C", 0.6667, 0.8333, 0.4165], ["C", 0.5, 1.0, 0.4165], ["C", 0.6667, 0.3333, 0.4165], ["C", 0.8333, 0.6667, 0.4165], ["C", 0.8333, 0.1667, 0.4165], ["Si", 1.0, 0.5, 0.3755], ["Si", 0.1667, 0.8333, 0.3755], ["Si", 0.0, 0.0, 0.3755], ["Si", 0.1667, 0.3333, 0.3755], ["Si", 0.3333, 0.6667, 0.3755], ["Si", 0.3333, 0.1667, 0.3755], ["Si", 0.5, 0.5, 0.3755], ["Si", 0.6667, 0.8333, 0.3755], ["Si", 0.5, 1.0, 0.3755], ["Si", 0.6667, 0.3333, 0.3755], ["Si", 0.8333, 0.6667, 0.3755], ["Si", 0.8333, 0.1667, 0.3755], ["C", 0.1667, 0.6667, 0.3618], ["C", 0.3333, 0.0, 0.3618], ["C", 0.1667, 0.1667, 0.3618], ["C", 0.3333, 0.5, 0.3618], ["C", 0.5, 0.8333, 0.3618], ["C", 0.5, 0.3333, 0.3618], ["C", 0.6667, 0.6667, 0.3618], ["C", 0.8333, 0.0, 0.3618], ["C", 0.6667, 0.1667, 0.3618], ["C", 0.8333, 0.5, 0.3618], ["C", 0.0, 0.8333, 0.3618], ["C", 0.0, 0.3333, 0.3618], ["H", 0.1667, 0.6667, 0.3387], ["H", 0.3333, 0.0, 0.3387], ["H", 0.1667, 0.1667, 0.3387], ["H", 0.3333, 0.5, 0.3387], ["H", 0.5, 0.8333, 0.3387], ["H", 0.5, 0.3333, 0.3387], ["H", 0.6667, 0.6667, 0.3387], ["H", 0.8333, 0.0, 0.3387], ["H", 0.6667, 0.1667, 0.3387], ["H", 0.8333, 0.5, 0.3387], ["H", 0.0, 0.8333, 0.3387], ["H", 0.0, 0.3333, 0.3387], ["Si", 0.9969, 0.4988, 0.9987], ["Si", 0.1657, 0.8331, 0.9999], ["Si", 0.9964, 0.997, 0.0004], ["Si", 0.162, 0.3313, 0.9994], ["Si", 0.3304, 0.6712, 0.9977], ["Si", 0.3279, 0.1646, 0.0012], ["Si", 0.4956, 0.4996, 0.001], ["Si", 0.6636, 0.8328, 0.0], ["Si", 0.5003, 0.0026, 0.0004], ["Si", 0.6634, 0.3343, 0.0011], ["Si", 0.8318, 0.6635, 0.0], ["Si", 0.8307, 0.166, 0.001], ["C", 0.1639, 0.6652, 0.013], ["C", 0.3328, 0.0002, 0.0138], ["C", 0.1626, 0.1654, 0.014], ["C", 0.3294, 0.5017, 0.012], ["C", 0.4981, 0.8342, 0.0131], ["C", 0.4961, 0.3331, 0.0141], ["C", 0.6649, 0.666, 0.0133], ["C", 0.83, 0.9987, 0.0138], ["C", 0.6655, 0.1681, 0.0137], ["C", 0.8313, 0.4989, 0.0138], ["C", 0.9975, 0.8311, 0.0132], ["C", 0.9975, 0.3329, 0.0133], ["Si", 0.1662, 0.666, 0.0539], ["Si", 0.3333, 0.9997, 0.0546], ["Si", 0.1657, 0.1664, 0.0546], ["Si", 0.3321, 0.5006, 0.0539], ["Si", 0.4993, 0.8333, 0.0542], ["Si", 0.4993, 0.3334, 0.0548], ["Si", 0.6665, 0.6666, 0.0545], ["Si", 0.8327, 0.9997, 0.0546], ["Si", 0.6666, 0.1668, 0.0547], ["Si", 0.8334, 0.5, 0.0545], ["Si", 0.9996, 0.8326, 0.0543], ["Si", 0.9997, 0.3334, 0.0543], ["C", 0.1667, 0.5, 0.0681], ["C", 0.3333, 0.8333, 0.0681], ["C", 0.1667, 1.0, 0.0681], ["C", 0.3333, 0.3333, 0.0681], ["C", 0.5, 0.6667, 0.0681], ["C", 0.5, 0.1667, 0.0681], ["C", 0.6667, 0.5, 0.0681], ["C", 0.8333, 0.8333, 0.0681], ["C", 0.6667, 1.0, 0.0681], ["C", 0.8333, 0.3333, 0.0681], ["C", 0.0, 0.6667, 0.0681], ["C", 0.0, 0.1667, 0.0681], ["Si", 0.1667, 0.5, 0.1091], ["Si", 0.3333, 0.8333, 0.1091], ["Si", 0.1667, 1.0, 0.1091], ["Si", 0.3333, 0.3333, 0.1091], ["Si", 0.5, 0.6667, 0.1091], ["Si", 0.5, 0.1667, 0.1091], ["Si", 0.6667, 0.5, 0.1091], ["Si", 0.8333, 0.8333, 0.1091], ["Si", 0.6667, 1.0, 0.1091], ["Si", 0.8333, 0.3333, 0.1091], ["Si", 0.0, 0.6667, 0.1091], ["Si", 0.0, 0.1667, 0.1091], ["C", 0.1667, 0.6667, 0.1228], ["C", 0.3333, 0.0, 0.1228], ["C", 0.1667, 0.1667, 0.1228], ["C", 0.3333, 0.5, 0.1228], ["C", 0.5, 0.8333, 0.1228], ["C", 0.5, 0.3333, 0.1228], ["C", 0.6667, 0.6667, 0.1228], ["C", 0.8333, 0.0, 0.1228], ["C", 0.6667, 0.1667, 0.1228], ["C", 0.8333, 0.5, 0.1228], ["C", 0.0, 0.8333, 0.1228], ["C", 0.0, 0.3333, 0.1228], ["Si", 0.1667, 0.6667, 0.1637], ["Si", 0.3333, 0.0, 0.1637], ["Si", 0.1667, 0.1667, 0.1637], ["Si", 0.3333, 0.5, 0.1637], ["Si", 0.5, 0.8333, 0.1637], ["Si", 0.5, 0.3333, 0.1637], ["Si", 0.6667, 0.6667, 0.1637], ["Si", 0.8333, 0.0, 0.1637], ["Si", 0.6667, 0.1667, 0.1637], ["Si", 0.8333, 0.5, 0.1637], ["Si", 0.0, 0.8333, 0.1637], ["Si", 0.0, 0.3333, 0.1637], ["C", 1.0, 0.5, 0.1772], ["C", 0.1667, 0.8333, 0.1772], ["C", 0.0, 0.0, 0.1772], ["C", 0.1667, 0.3333, 0.1772], ["C", 0.3333, 0.6667, 0.1772], ["C", 0.3333, 0.1667, 0.1772], ["C", 0.5, 0.5, 0.1772], ["C", 0.6667, 0.8333, 0.1772], ["C", 0.5, 1.0, 0.1772], ["C", 0.6667, 0.3333, 0.1772], ["C", 0.8333, 0.6667, 0.1772], ["C", 0.8333, 0.1667, 0.1772], ["Si", 1.0, 0.5, 0.2182], ["Si", 0.1667, 0.8333, 0.2182], ["Si", 0.0, 0.0, 0.2182], ["Si", 0.1667, 0.3333, 0.2182], ["Si", 0.3333, 0.6667, 0.2182], ["Si", 0.3333, 0.1667, 0.2182], ["Si", 0.5, 0.5, 0.2182], ["Si", 0.6667, 0.8333, 0.2182], ["Si", 0.5, 1.0, 0.2182], ["Si", 0.6667, 0.3333, 0.2182], ["Si", 0.8333, 0.6667, 0.2182], ["Si", 0.8333, 0.1667, 0.2182], ["C", 0.1667, 0.6667, 0.2319], ["C", 0.3333, 0.0, 0.2319], ["C", 0.1667, 0.1667, 0.2319], ["C", 0.3333, 0.5, 0.2319], ["C", 0.5, 0.8333, 0.2319], ["C", 0.5, 0.3333, 0.2319], ["C", 0.6667, 0.6667, 0.2319], ["C", 0.8333, 0.0, 0.2319], ["C", 0.6667, 0.1667, 0.2319], ["C", 0.8333, 0.5, 0.2319], ["C", 0.0, 0.8333, 0.2319], ["C", 0.0, 0.3333, 0.2319], ["H", 0.1667, 0.6667, 0.255], ["H", 0.3333, 0.0, 0.255], ["H", 0.1667, 0.1667, 0.255], ["H", 0.3333, 0.5, 0.255], ["H", 0.5, 0.8333, 0.255], ["H", 0.5, 0.3333, 0.255], ["H", 0.6667, 0.6667, 0.255], ["H", 0.8333, 0.0, 0.255], ["H", 0.6667, 0.1667, 0.255], ["H", 0.8333, 0.5, 0.255], ["H", 0.0, 0.8333, 0.255], ["H", 0.0, 0.3333, 0.255], ["O", 0.9831, 0.4474, 0.8201], ["Sc", 0.8362, 0.4761, 0.9358], ["O", 0.1434, 0.1732, 0.9099], ["O", 0.4642, 0.4359, 0.7435], ["Sn", 0.5991, 0.3801, 0.7612], ["Sn", 0.0708, 0.9266, 0.7125], ["O", 0.1953, 0.0119, 0.6769], ["O", 0.1741, 0.8407, 0.9651], ["Sn", 0.0211, 0.375, 0.7215], ["O", 0.5021, 0.948, 0.9097], ["O", 0.2955, 0.8635, 0.8413], ["O", 0.3425, 0.3015, 0.6778], ["Sn", 0.3369, 0.9877, 0.6521], ["O", 0.1636, 0.326, 0.6307], ["Sc", 0.4513, 0.2038, 0.8181], ["O", 0.8714, 0.8981, 0.7422], ["O", 0.7566, 0.7738, 0.9065], ["Sc", 0.3198, 0.4368, 0.7763], ["Sc", 0.81, 0.6761, 0.8776], ["O", 0.1162, 0.3197, 0.6875], ["O", 0.6193, 0.2562, 0.7922], ["O", 0.9383, 0.4102, 0.7573], ["O", 0.3218, 0.9588, 0.7255], ["Sc", 0.6937, 0.179, 0.6506], ["O", 0.9386, 0.758, 0.6869], ["O", 0.3552, 0.5825, 0.6814], ["Sn", 0.2793, 0.9043, 0.7658], ["O", 0.2285, 0.8629, 0.9054], ["O", 0.3324, 0.664, 0.6296], ["O", 0.3695, 0.5857, 0.808], ["O", 0.7328, 0.2772, 0.9146], ["Sn", 0.4971, 0.7566, 0.6597], ["O", 0.7057, 0.4582, 0.6793], ["Sc", 0.9766, 0.2664, 0.8172], ["O", 0.3242, 0.1664, 0.9657], ["O", 0.6723, 0.8089, 0.6842], ["Sn", 0.3942, 0.7845, 0.8166], ["O", 0.274, 0.0363, 0.7961], ["O", 0.716, 0.7364, 0.8007], ["O", 0.5092, 0.5001, 0.6297], ["Sn", 0.671, 0.672, 0.9419], ["O", 0.1809, 0.8336, 0.6291], ["Sc", 0.1296, 0.9062, 0.8273], ["O", 0.8117, 0.0933, 0.7969], ["Sn", 0.0452, 0.0629, 0.876], ["O", 0.4734, 0.9466, 0.7869], ["Sn", 0.478, 0.31, 0.9422], ["O", 0.1643, 0.1128, 0.7363], ["Sc", 0.8444, 0.8386, 0.6576], ["O", 0.5081, 0.0108, 0.964], ["O", 0.8299, 0.1612, 0.9648], ["O", 0.3352, 0.1599, 0.6289], ["Sn", 0.9967, 0.5618, 0.7863], ["O", 0.2178, 0.709, 0.7842], ["O", 0.9823, 0.4927, 0.9637], ["Sc", 0.5301, 0.3605, 0.6562], ["O", 0.8377, 0.1663, 0.6281], ["O", 0.9344, 0.8699, 0.8549], ["Sn", 0.0177, 0.1015, 0.7639], ["O", 0.8437, 0.6786, 0.6307], ["O", 0.4725, 0.3976, 0.8], ["O", 0.4983, 0.4984, 0.9645], ["O", 0.0063, 0.5046, 0.631], ["O", 0.9896, 0.992, 0.9652], ["Sc", 0.7946, 0.9312, 0.8245], ["Sc", 0.5564, 0.5921, 0.8248], ["O", 0.154, 0.3237, 0.964], ["O", 0.3363, 0.6897, 0.9621], ["O", 0.9809, 0.964, 0.7972], ["O", 0.6249, 0.4811, 0.9194], ["O", 0.5374, 0.1881, 0.8539], ["O", 0.6633, 0.829, 0.6294], ["O", 0.7273, 0.1216, 0.6894], ["Sc", 0.7763, 0.9837, 0.7112], ["O", 0.9615, 0.0193, 0.6861], ["Sc", 0.6681, 0.1123, 0.77], ["O", 0.5122, 0.0115, 0.6272], ["Sc", 0.3376, 0.4265, 0.7079], ["O", 0.2177, 0.4486, 0.7401], ["O", 0.8207, 0.6476, 0.9639], ["Sc", 0.8975, 0.5737, 0.6659], ["O", 0.0057, 0.0072, 0.6302], ["Sn", 0.6827, 0.0847, 0.9305], ["O", 0.981, 0.7182, 0.8066], ["O", 0.8595, 0.5398, 0.8938], ["Sc", 0.1585, 0.488, 0.6576], ["Sc", 0.3714, 0.0168, 0.8806], ["O", 0.6674, 0.328, 0.6276], ["O", 0.5029, 0.1579, 0.6737], ["Sn", 0.1424, 0.1664, 0.6611], ["Sn", 0.5254, 0.056, 0.7087], ["O", 0.5793, 0.8135, 0.8356], ["O", 0.4483, 0.2058, 0.9054], ["O", 0.6031, 0.2221, 0.738], ["O", 0.66, 0.826, 0.9642], ["O", 0.1303, 0.2728, 0.7906], ["O", 0.2221, 0.0726, 0.8565], ["O", 0.0648, 0.8106, 0.7501], ["O", 0.421, 0.8813, 0.6775], ["O", 0.9467, 0.1268, 0.8486], ["Sn", 0.0089, 0.154, 0.942], ["Sn", 0.3275, 0.8482, 0.9398], ["O", 0.02, 0.5004, 0.6894], ["O", 0.6547, 0.3353, 0.9653], ["O", 0.853, 0.0804, 0.9124], ["O", 0.9112, 0.1697, 0.7378], ["Sn", 0.8771, 0.7676, 0.7742], ["Sc", 0.6401, 0.3509, 0.8831], ["O", 0.6348, 0.5236, 0.8565], ["O", 0.6102, 0.9699, 0.7365], ["O", 0.7944, 0.555, 0.7654]]}, "definitions": "The barrier for holes is the channel's valence edge less the insulator's, and that for electrons is the insulator's conduction edge less the channel's. By our own rule, the glass's valence edge passes over one filled level for every 20 anions, which in oxides usually puts it 0.2 to 0.7 eV under the highest, and with nitrogen can put it further. Its conduction edge passes over up to as many empty levels that are spread over fewer than ten atoms.", "run_times": ["r²SCAN and HSE06 on the channel's crystal (8 atoms): 8 s on 16 vCPUs (Intel Xeon).", "melt, quench and vibrations of the glass with PET-MAD, 6 runs (110 atoms): 2,367 to 4,949 s each on 4 vCPUs (AMD EPYC).", "r²SCAN relaxation of the glass in the DFT code, 6 runs (110 atoms): 185 to 1,303 s each on 16 vCPUs (AMD EPYC, Intel Xeon).", "levels of the glass in the DFT code, once with HSE06 and twice with dielectric-dependent PBE0, 6 runs (110 atoms): 324 to 819 s each on 16 vCPUs (AMD EPYC, Intel Xeon).", "melt and quench of the insulator on the channel with PET-MAD, 10 runs (279 atoms): 785 to 2,337 s each on 16 vCPUs (AMD EPYC, Intel Xeon).", "r²SCAN relaxation of the stack in the DFT code, 10 runs (375 atoms): 186 to 452 s each on 16 vCPUs (AMD EPYC, Intel Xeon)."]}